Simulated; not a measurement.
{"formula": "ThOTe", "space_group": "P4/nmm", "property": "the gap's shift by zero-point motion and by warming, and its slope", "method": {"name": "the gap with temperature, starting from the crystal as relaxed in r²SCAN", "program": "VASP 6.6.1; our DFT code; the learned potential PET-MAD; the learned potential PET-OMat", "settings": {"functional": "r2SCAN"}, "run_in": "r²SCAN", "in_general": "Second-order perturbation theory (Allen, Heine and Cardona, non-adiabatic) shifts the ground state's band edges by PBEsol's or r²SCAN's harmonic phonons, corrected for long polar waves. Thermal expansion comes from a learned potential, which relaxes the crystal itself, and its effect from the ground state's method. Anharmonicity, spin–orbit coupling and excitons are omitted. PBE's zero-point shifts mostly lie within 25% of measured ones (Miglio and others, 2020), and slopes are usually too gentle. A run that names no functional takes r²SCAN where the tool allows that for the crystal, and otherwise PBEsol. In our tests on 15 crystals, r²SCAN's zero-point shifts were 40% over measured ones at the median. PBEsol's shifts are ABINIT's or Quantum ESPRESSO 7.5's, with our own pseudopotentials. r²SCAN's are VASP's, from displaced supercells. Our scripts join the sums and work out α, the expansion, supercells' force constants and, outside ABINIT, the longest waves."}, "structure": {"origin_choice": 2, "cell": {"a": 4.041, "c": 8.969}, "sites": [["Th", "2c", 0.25, 0.25, 0.1466], ["O", "2a", 0.75, 0.25, 0], ["Te", "2c", 0.25, 0.25, 0.6724]], "relaxed_in": "r²SCAN", "starting_structure": "a measured one from the Crystallography Open Database"}, "values": {"zero-point_shift_of_the_gap_with_r²SCAN's_phonons_in_meV": null, "shift_of_the_gap_at_300_K_from_the_static_crystal's_with_r²SCAN's_phonons_in_meV": null, "change_of_the_gap_with_temperature_near_300_K_with_r²SCAN's_phonons_in_meV/K": null, "change_of_the_gap_with_temperature_near_300_K_at_a_fixed_lattice_with_r²SCAN's_phonons_in_meV/K": -0.23, "zero-point_shift_of_the_gap_at_a_fixed_lattice_with_r²SCAN's_phonons_in_meV": -85, "shift_of_the_gap_at_300_K_at_a_fixed_lattice_with_r²SCAN's_phonons_in_meV": -128, "band_gap_at_300_K_with_r²SCAN's_phonons_in_eV": null, "Fröhlich_coupling_α_of_the_more_strongly_coupled_carrier_with_r²SCAN's_phonons": 1.2}, "notes_on_the_results": {"notes": ["The gap with temperature, by the non-adiabatic theory of Allen, Heine and Cardona in VASP, with r²SCAN's electrons and harmonic phonons in the ground state's own cell. Between the ground state's band edges this calculation has a gap of 1.10 eV.", "At a fixed lattice, zero-point motion moves the valence edge (at Γ) by +41 meV and the conduction edge (at Γ) by −44, and so the gap by −85. At 300 K these are +66, −63 and −128 meV.", "For comparison, the long-range field of polar phonons alone would bind a hole by 39 meV (α = 1.1, with ⟨√m⟩² = 0.53 electron masses), and an electron by 41 meV (α = 1.2, with ⟨√m⟩² = 0.58 electron masses). That is Fröhlich's αħω, with ε∞ = 8.1, ε₀ = 22.0 and a mean polar phonon of 35 meV. The Born charges and ε∞ are by perturbation theory in our DFT code, with r²SCAN.", "The phonons' mean energy is 24 meV. The atoms' root mean square displacements along one axis at 0 and 300 K are, in pm: O 5.6 and 9.1; Te 3.8 and 9.4; Th 2.9 and 8.2.", "The crystal distorts, or has imaginary modes at rest or under a slight strain, in the learned potential PET-MAD, which relaxes the structure in place of DFT. The thermal expansion is by the quasi-harmonic approximation to first order, in the learned potential PET-OMat, on a structure that the potential relaxed and DFT didn't. Put on the ground state's own cell, it changes the volume by +0.30% at 0 K and +0.89% at 300 K, by which temperature it has changed a by +0.19% and c by +0.51%. In r²SCAN that moves the gap by +12 and +25 meV, with a slope of +0.063 meV/K near 300 K. That expansion may be far off, as the learned potential that gives it has no dispersion, which layers, chains and molecules need.", "At a fixed lattice, the gap changes by −0.230 meV/K near 300 K. With the expansion's +12 and +25 meV, its shifts at 0 and 300 K would be −73 and −104 meV, with a slope of −0.168 meV/K, but those totals count as no value.", "The phonons were calculated in one supercell, of 96 atoms and with one wave vector for its electrons, and interpolated to a mesh of 24×24×12, with a correction for longer polar waves. Halving that mesh moves the shifts at 0 and 300 K by 13 and 3 meV, and the slope by 0.06 meV/K. The sum's broadening, of 20 meV, makes the polar phonons' part of the slope a tenth or two too steep. r²SCAN puts the empty f bands of Th too low, so its conduction edge may have more f character than the real one, and shift differently. Spin–orbit coupling is left out, which with Te and Th can change an edge and its shift."]}, "run_times": {"this_calculation": ["Our DFT code, r²SCAN single point, 5 runs (6 atoms): from 9 s (144 k-points) to 16 s (294 k-points) on 4 vCPUs (AMD EPYC), summing to 53 s.", "Our DFT code, r²SCAN DFPT permittivity and Born charges with their ground state (6 atoms, 144 k-points, 486-point k-mesh for the density and further k-points of its own for the field's response): 1.7 min on 4 vCPUs (AMD EPYC).", "The learned potential PET-MAD, relaxation and elastic constants (6 atoms): 11 s on 4 vCPUs (Intel Xeon).", "The learned potential PET-OMat, relaxation, and quasi-harmonic phonons in supercells (6-atom unit cell): 46 s on 4 vCPUs (Intel Xeon).", "Our DFT code, r²SCAN single point with band energies, 4 runs (6 atoms, 64 k-points, bands at 24 k-points): 10 s each on 4 vCPUs (AMD EPYC), summing to 40 s."]}}